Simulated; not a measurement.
{"formula": "Ag2S", "space_group": "P4/nmm", "property": "orbital make-up of the electronic states", "method": {"name": "r²SCAN, with Löwdin's projections of the states", "program": "our DFT code", "known_error": "In our tests on 61 crystals, our DFT code and VASP agreed within 0.05 eV on a centre and 1 point on a share nine times in ten, but another choice of orbitals often changes a share by 10 to 60% of itself, and typically moves a centre by 0.1 eV, or by 0.3 for an early metal's d and 0.7 for a metal's p."}, "notes": ["Our DFT code projects the states on free atoms' orbitals, made orthogonal by Löwdin's method, and our own script averages over energy, so counts and shares are approximate.", "A shell's centre is the mean energy of the middle 80% of its filled states, over all its element's atoms, and its marks are the means around their 10% and 90% points. Its count includes its share of the bonds, so a formally empty shell has one too.", "Energies are from the valence-band top, and states are counted down to −12 eV, or −17 for S 3p. A shell may have gaps between its marks, so its centre is a mean and needn't be a level. Weight in a distant band can pull a mark far out, and the centre too.", "The shares of the highest filled and the lowest empty state are means over any states that are degenerate with them. Those within 0.3 eV can differ, since a flatter band nearby can outweigh that state.", "The remaining notes are on the crystal's structure and ground state.", "r²SCAN puts Cu's and Ag's filled d levels too high, so such a compound's gap is typically 0.6 to 1.1 eV too narrow, and can close."], "caution": "Some of these results are doubtful; see the notes after them.", "values": {"filled_shells": {"Ag 4d": {"electrons_per_atom": 9.8, "centre_eV": -3.93, "lower_mark_eV": -5.3, "upper_mark_eV": -2.5}, "S 3p": {"electrons_per_atom": 4.9, "centre_eV": -3.23, "lower_mark_eV": -5.9, "upper_mark_eV": -1.1}}, "shares_within_0.3_eV_of_the_valence_band_top_percent": {"S 3p": 46, "Ag 4d": 38, "the rest": 15}, "shares_within_0.3_eV_of_the_conduction_band_bottom_percent": {"S 3p": 3, "Ag 4d": 2, "the rest": 96}, "shares_of_the_highest_filled_state_percent": {"S 3p": 45, "Ag 4d": 39, "the rest": 16}, "shares_of_the_lowest_empty_state_percent": {"the rest": 100}}, "structure": {"origin_choice": 2, "cell": {"a": 5.816, "c": 4.005}, "sites": [["Ag", "4d", 0, 0, 0], ["S", "2c", 0.25, 0.25, 0.3277]], "relaxed_in": "r²SCAN", "starting_structure": "a calculated one from the Materials Project"}, "ground_state": {"method": "r²SCAN", "program": "our DFT code", "energy_above_hull_meV_per_atom": 15, "magnetic_order": "none"}, "notes_on_the_results": {"notes": ["The rest of the states lies in shells that aren't named, such as most elements' outer s, or in no orbital, as between the atoms. At the conduction-band bottom it is so large that the named shells are a poor description. Most metals' empty p shells aren't projected on, so their neighbours' counts and shares take in part of that weight.", "The remaining notes are on the crystal's structure and ground state.", "The crystal's relaxation began in space group P2_1 with 6 atoms in the primitive cell, and ended within 0.03 Å of the higher symmetry of space group P4/nmm.", "The crystal lies 15 meV per atom above another structure of this formula, one from the Materials Project in space group Cmcm."]}, "run_times": {"this_property": ["Our DFT code, r²SCAN single point with density of states (6 atoms, 175 k-points, 1,400-point k-mesh for the density of states): 24 s on 16 vCPUs (AMD EPYC)."]}}